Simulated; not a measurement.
{"formula": "Sr3AgAl4", "space_group": "Pmmn", "property": "plasma frequency and Fermi velocity", "method": {"name": "r²SCAN", "program": "The DFT code and BoltzTraP2 26.3.1", "known_error": "In our tests on 28 metals, its plasma frequencies missed the measured ones by 13% in the median and were mostly too high, most of all in the magnets Fe and FeSn, at 1.7 and 2.6 times the measured."}, "notes": ["BoltzTraP2 interpolated the bands from 230 irreducible k-points. The sums over the Fermi surface are at 300 K, without spin–orbit coupling. The plasma frequency is Drude's, unscreened. All electrons are taken to have one mean free path λ, which isn't calculated. Correlations that make electrons heavier are left out."], "structure": {"origin_choice": 2, "cell": {"a": 5.932, "b": 12.258, "c": 6.327}, "sites": [["Sr", "2a", 0.25, 0.25, 0.0348], ["Sr", "4e", 0.25, 0.5066, 0.6908], ["Ag", "2b", 0.25, 0.75, 0.8174], ["Al", "4e", 0.25, 0.6363, 0.1885], ["Al", "4f", 0.0038, 0.25, 0.5357]], "relaxed_in": "r²SCAN", "starting_structure": "a calculated one from the Alexandria database"}, "values": {"plasma_frequency_eV": 2.71, "rms_fermi_velocity_1e5_m_per_s": 4.25, "resistivity_times_mean_free_path_1e-16_ohm_m2": 35.1, "lowest_plasma_frequency_eV": 0.68, "highest_plasma_frequency_eV": 3.59, "resistivity_times_mean_free_path_along_best_axis_1e-16_ohm_m2": 24.3, "resistivity_times_mean_free_path_along_worst_axis_1e-16_ohm_m2": 227}, "ground_state": {"method": "r²SCAN", "program": "dft", "energy_above_hull_meV_per_atom": 44, "magnetic_order": "none"}, "notes_on_the_results": {"notes": ["The plasma frequency is 3.59 eV along a, 2.96 along c and 0.68 along b, with a root mean square of 2.71. On their own k-mesh, these sums have 0.45 states per eV and atom at the Fermi level.", "The resistivity times λ is 24.3 × 10⁻¹⁶ Ω m² along c, 25.1 along a and 227 along b, with a harmonic mean of 35.1."]}, "run_times": {"this_property": ["r²SCAN single point with band energies, 5 runs (16 atoms, 100 k-points): from 10 s (bands at 42 k-points) to 21 s (bands at 320 k-points) on 16 vCPUs (AMD EPYC), summing to 75 s.", "BoltzTraP2, band interpolation and Boltzmann transport, 3 runs (16 atoms, 8 bands): from 6 s (92 irreducible k-points) to 8 s (230 irreducible k-points) on 4 vCPUs (Intel Xeon), summing to 21 s.", "Together these used 21 vCPU-minutes."]}}